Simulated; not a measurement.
{"formula": "CaPt2As2", "space_group": "P4/nmm", "property": "optical response and colour of a metal", "method": {"name": "r²SCAN", "program": "dft", "known_error": "In our tests on 21 metals, its reflectance near 633 nm missed the measured one by 4 percentage points in the median, but by 19 to 28 in copper, TiN and AuAl₂, and in an earlier test by 38 in VN."}, "notes": ["The spectrum is that of independent particles, without local fields or spin–orbit coupling. The free electrons' damping isn't calculated, but taken as 0.1 eV. The transitions between bands are smeared by 0.1 eV, and their lifetimes, which would smooth peaks and dips, are left out.", "A reflectance is a flat surface's at normal incidence, and the colour is that of its mirror reflection in daylight. They and ε are means over polarisations. The film is free-standing and has that mean ε, and the sunlight is AM1.5G. The sphere is far smaller than the wavelength, and a value for a range is a mean over photon energy.", "The lowest plasmon is taken as the first energy at which ε₁ rises through zero with an ε₂ under 2, or under 5 if that zero is sharp. The strongest peak of energy loss can lie far higher. Over 8 eV ε₁ often grazes zero, so the plasmon can be many eV wide, and another zero could have counted. Its energy hasn't been tested against measurement."], "values": {"unscreened_plasma_energy_of_free_electrons_eV": 4.11, "least_unscreened_plasma_energy_over_polarisations_eV": 2.96, "polarisation_of_plasmon_and_onset": "across c", "lowest_plasmon_eV": 15.03, "interband_onset_eV": null, "reflectance_percent": {"450 nm": 38, "550 nm": 45, "633 nm": 58, "650 nm": 61}, "permittivity_at_633_nm": {"ε1": -6.1, "ε2": 10}, "interband_ε2": {"0.5 eV": 60, "0.75 eV": 37, "1 eV": 28, "1.25 eV": 28, "1.5 eV": 24, "2 eV": 9.8, "3 eV": 8.2, "5 eV": 6.8}, "plasmonic_quality_−ε1/ε2_at_633_nm": 0.58, "colour_CIELAB": {"L*": 74, "a*": 5, "b*": 9, "C*": 10}, "sunlight_absorbed_by_an_opaque_piece_percent": 43, "daylight_through_a_10_nm_film_percent": 41, "width_of_hyperbolic_range_eV": 0.0, "absorption_of_a_small_sphere_in_water_um2_per_um3": {"400 to 700 nm": 24, "700 to 1350 nm": 5.6}, "mean_interband_ε2_from_800_to_2500_nm": 33}, "structure": {"origin_choice": 2, "cell": {"a": 4.418, "c": 9.866}, "sites": [["Ca", "2c", 0.25, 0.25, 0.249], ["Pt", "2a", 0.75, 0.25, 0], ["Pt", "2c", 0.25, 0.25, 0.6221], ["As", "2b", 0.75, 0.25, 0.5], ["As", "2c", 0.25, 0.25, 0.8685]], "relaxed_in": "r²SCAN", "starting_structure": "a calculated one from the Alexandria database"}, "ground_state": {"method": "r²SCAN", "program": "dft", "energy_above_hull_meV_per_atom": 129, "magnetic_order": "none"}, "notes_on_the_results": {"notes": ["The free electrons' plasma energy is 4.11 eV (4.6 across c and 3.0 along c). The plasmon is given for light polarised across c, where the crystal conducts best. That polarisation's ε₁ first rises through zero at 2.23 eV, but with an ε₂ of 9.5 that is too damped to count as a plasmon. The lowest zero that is sharp, or has little loss, is the plasmon at 15.03 eV.", "For light polarised across c, the ε₂ of the transitions between bands is already over 1 at 0.3 eV, the lowest energy that is looked at, so no onset is given. A clear window, in which it stays under 1 just above the plasmon, is looked for only where the plasmon lies under 5 eV.", "At 633 nm, depending on the polarisation, it reflects 56% across c and 62% along c, a contrast of 6 points.", "The absorption of a small sphere of it in water has no strong, clear peak between 0.5 and 5 eV. The sphere's plasmon needs ε₁ near −3.5 and a small ε₂.", "From 7.35 eV to 8 eV, the highest that is looked at, ε₁ is negative for one polarisation and positive for another, and that is the widest of several such stretches. But to count as hyperbolic it has to be larger in size than ε₂ in both, and no such range is 0.05 eV wide. Within that stretch it comes nearest at 7.99 eV, where ε is −2.0 + 6.0i across c and 0.82 + 6.0i along c."]}, "run_times": {"this_property": ["r²SCAN single point with independent-particle optics (10 atoms, 294 k-points, 147-point k-mesh for the optics, 164 bands, k·p interpolation between the k-points): 2.5 min on 4 vCPUs (Intel Xeon)."]}}